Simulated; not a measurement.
{"material": "amorphous SiO₂/largely crystalline HfO₂ with an oxide layer of 75% Ra and 25% Dy", "family": "dipole layers between amorphous silica and largely crystalline hafnia", "design": {"dopant": "Ra", "codopant": "Dy", "share": 25}, "added_cations_1e14_per_cm2": {"Dy": 1.81, "Ra": 5.44}, "method": "Learned potentials made this structure. NEP89 quenched the two films, and PET-MAD relaxed them, and then, with every mass set to 25 u, melted the middle of the stack at 5000 K, held it at 3200 K for 4.5 ps, cooled it to 1400 K in 9 ps and then to 100 K, and relaxed it. r²SCAN in our DFT code at 500 eV (PAW, Γ point, dipole correction) then relaxed it for up to 12 steps, towards 0.12 eV/Å. Atoms tagged 0 stayed where the potentials put them, and those tagged 2 moved as one body. The undoped stacks' and crystalline oxides' values were calculated beforehand in our DFT code, with the same PAW files. A threshold shift is the vacuum step of a blank, which is the same stack with a layer of HfO₂, less this stack's. The learned potential is poor for open 4f shells, so it melted Y in place of Dy, and only the DFT relaxation tells the two apart. There Dy is trivalent, with its 4f electrons held in the core, so their levels are left out of the gap.", "check_against_measurements": "This method missed its check: for six elements, differences between mean shifts were 0.32 V off, where 0.25 was allowed and predicting no change gives 0.44. That supports a large change's direction, and not its size. The other quantities are unchecked. Measured with Dy alone, in other stacks: about −0.25 V from a 1 nm cap, of which an unknown share reached the interface (Van Elshocht et al., Journal of Vacuum Science and Technology B 27, 209, 2009). No measured shift was compared for Ra.", "limits": "There is no silicon channel, gate metal or fixed charge, and the layer was put at the interface by hand. The potentials have no explicit long-range electrostatics. PET-MAD's energies favour large dipoles more than r²SCAN's do, so it probably exaggerates differences between layers. The slab's free faces can set its gap. The melt's height is fixed by an assumed volume for each oxide, which the added thickness mostly repeats.", "note": "This is one small glass. Its step scatters from glass to glass by 0.6 to 1.2 V, depending on the layer, so only the mean of many is a prediction. A state's shares are as our DFT code divides it among the atoms, and another division would give other shares.", "caution": "Some of these results are doubtful; see the notes after them.", "zero_of_the_shifts": "The blank only adds HfO₂ to HfO₂, which should shift nothing, yet its vacuum step lies 0.26 ± 0.05 V from that of the stack with no layer, for an unknown cause. So the zero of these shifts is unsure by about that much, and those from the blank were mostly more negative than the measured ones.", "threshold_shift_of_all_cells_V": {"mean": -1.025, "standard_error": 0.08, "cells": 124, "mean_from_the_stack_with_no_layer": -0.768}, "r2SCAN": {"vacuum_step_hafnia_less_silica_eV": 1.149, "slab_gap_eV": 2.709, "highest_filled_state_shares": {"Si": 0.0, "O": 0.94, "Hf": 0.05, "Ra": 0.01, "Dy": 0.0}, "lowest_empty_state_shares": {"Si": 0.17, "O": 0.68, "Hf": 0.01, "Ra": 0.11, "Dy": 0.03}, "threshold_shift_V": -3.231, "largest_force_left_eV_per_angstrom": 0.106, "dopants": {"Dy": {"effective_coordination_number": 4.23, "oxygen_bond_angstrom": 2.186, "share_of_its_oxygens_on_Si": 0.38, "share_of_its_oxygens_on_Hf": 0.5}, "Ra": {"effective_coordination_number": 5.24, "oxygen_bond_angstrom": 2.721, "share_of_its_oxygens_on_Si": 0.35, "share_of_its_oxygens_on_Hf": 0.65}}, "Si_O_Si_bridges": 45, "oxygens_on_one_Si": 6, "O_O_bonds": 0}, "structure_from_the_learned_potentials": {"cell_angstrom": [10.5, 10.5, 30.0], "elements": "Si Si Si O O Si O Si O O O O O Si O Si O Si O O O Si O O Si O O O O O Si Si Si O Si Si O Si O O O O Si O Si O O O O O Si Si O O O Si Si O O O Si O O Si O O O O O O O O Hf O O O Hf O O O O O O O O O O O Hf Hf O O O O Hf O Hf Hf Hf Hf Hf O O O O Hf O Hf O Hf Hf O O O O Hf O O Hf O Hf Hf Hf O O Hf Hf O Hf Hf O O O O Hf O O O O O O O O O Ra O O O Ra Ra O O Dy Dy O O O O Ra Ra Ra", "tags": "10000010011110101010001000001111110011000001101000111111111011110110100012221221221222211111122111212121121212221121112221122111221221211122122111111111111111111", "positions_angstrom": [[4.707, 6.627, 11.786], [4.351, 6.326, 8.869], [2.448, 8.462, 8.02], [2.838, 4.144, 6.18], [7.627, 9.33, 5.322], [5.653, 1.527, 7.769], [5.191, 0.746, 9.071], [7.677, 0.293, 6.016], [6.146, 0.677, 6.45], [0.324, 2.898, 12.979], [7.849, 6.518, 10.054], [3.916, 6.425, 10.417], [5.895, 7.764, 11.889], [7.079, 5.138, 6.122], [2.919, 2.747, 12.755], [1.261, 4.443, 6.43], [1.676, 7.339, 14.6], [0.442, 7.311, 6.37], [4.474, 9.609, 10.872], [1.574, 8.473, 6.636], [0.241, 3.421, 5.628], [9.214, 2.897, 5.945], [7.31, 3.936, 10.846], [8.537, 1.519, 5.286], [8.112, 7.9, 5.952], [5.745, 7.101, 8.71], [7.882, 7.853, 7.573], [10.353, 6.924, 7.821], [9.466, 4.649, 9.571], [4.786, 3.184, 10.875], [0.639, 7.926, 10.508], [8.723, 10.134, 10.643], [6.033, 3.729, 11.829], [0.622, 6.359, 10.156], [7.291, 6.694, 8.562], [4.309, 4.074, 6.858], [7.209, 9.547, 10.439], [7.819, 10.203, 13.474], [3.362, 9.729, 8.368], [4.557, 2.524, 7.171], [8.149, 4.062, 5.561], [8.451, 0.153, 7.434], [8.473, 1.536, 8.303], [9.81, 8.906, 10.598], [3.905, 0.046, 9.656], [7.405, 5.312, 7.714], [1.541, 8.615, 9.381], [3.285, 7.091, 7.934], [7.002, 2.208, 8.372], [9.685, 7.836, 5.518], [5.958, 9.347, 11.451], [8.437, 5.12, 10.747], [5.641, 5.37, 12.18], [3.617, 6.958, 12.908], [8.857, 5.591, 12.216], [1.501, 3.738, 12.396], [3.281, 2.674, 11.12], [9.036, 0.938, 9.742], [8.772, 0.174, 12.201], [4.376, 4.826, 8.293], [1.968, 6.888, 13.136], [1.297, 7.92, 12.011], [1.65, 5.281, 12.905], [0.1, 5.56, 8.83], [0.984, 4.418, 8.049], [3.009, 1.194, 10.424], [6.307, 10.105, 12.84], [9.368, 2.627, 7.543], [8.393, 8.754, 13.98], [7.318, 6.586, 5.388], [1.026, 5.926, 5.792], [5.529, 4.662, 5.933], [1.252, 9.776, 20.653], [3.837, 6.348, 22.892], [6.324, 1.102, 24.651], [3.837, 9.847, 22.894], [6.511, 2.902, 20.583], [6.367, 6.348, 22.694], [1.12, 6.344, 22.715], [2.651, 2.817, 18.906], [6.324, 4.599, 24.648], [3.525, 1.094, 24.712], [5.134, 1.126, 21.069], [8.764, 8.096, 24.714], [1.079, 4.594, 24.671], [6.324, 8.104, 24.644], [9.094, 2.841, 22.9], [7.648, 1.151, 20.888], [6.407, 9.991, 20.582], [9.262, 9.813, 16.004], [8.098, 9.618, 19.537], [2.522, 4.621, 20.615], [10.419, 1.061, 21.068], [6.366, 9.855, 22.69], [2.376, 6.345, 24.295], [5.415, 10.294, 18.864], [1.461, 6.291, 20.411], [9.211, 4.396, 19.304], [10.212, 1.093, 23.194], [9.126, 0.996, 19.484], [7.617, 9.846, 24.279], [2.399, 8.181, 20.253], [1.121, 9.846, 22.714], [2.433, 6.089, 18.495], [5.227, 4.556, 21.092], [2.376, 2.844, 24.294], [9.275, 8.108, 17.048], [10.209, 4.593, 23.197], [7.697, 6.915, 19.204], [7.617, 6.346, 24.281], [2.376, 9.845, 24.295], [9.094, 9.844, 22.898], [10.494, 4.526, 21.015], [2.425, 0.951, 20.621], [6.369, 2.844, 22.692], [1.408, 2.922, 20.6], [2.741, 4.185, 16.606], [7.941, 2.681, 18.995], [7.617, 2.842, 24.28], [3.524, 8.095, 24.711], [4.955, 4.598, 23.175], [3.764, 4.498, 18.354], [6.256, 6.233, 20.537], [1.121, 2.839, 22.712], [3.84, 2.846, 22.896], [9.354, 8.084, 19.129], [3.928, 1.217, 19.295], [3.097, 0.374, 17.696], [4.954, 8.099, 23.173], [4.957, 1.097, 23.174], [8.752, 4.766, 17.368], [1.08, 8.097, 24.672], [8.763, 4.592, 24.712], [10.358, 8.104, 21.006], [10.21, 8.095, 23.197], [5.207, 6.078, 18.797], [5.531, 8.129, 20.966], [0.452, 10.277, 15.278], [1.081, 1.097, 24.672], [8.767, 1.092, 24.713], [7.677, 4.648, 20.567], [9.094, 6.345, 22.902], [3.523, 4.597, 24.71], [0.143, 9.856, 18.987], [3.755, 8.353, 17.976], [7.98, 0.57, 14.792], [5.444, 4.323, 16.915], [6.12, 3.067, 13.238], [0.993, 0.357, 12.885], [1.326, 1.866, 16.796], [6.573, 6.384, 15.147], [9.005, 0.72, 17.338], [6.927, 5.902, 17.235], [7.533, 6.809, 13.392], [10.492, 2.763, 19.068], [5.185, 2.801, 19.019], [10.378, 6.235, 19.067], [1.993, 3.644, 10.786], [0.595, 5.82, 16.429], [6.644, 1.917, 16.794], [4.395, 4.616, 14.684]]}, "structure_after_r2SCAN": {"cell_angstrom": [10.5, 10.5, 30.0], "elements": "Si Si Si O O Si O Si O O O O O Si O Si O Si O O O Si O O Si O O O O O Si Si Si O Si Si O Si O O O O Si O Si O O O O O Si Si O O O Si Si O O O Si O O Si O O O O O O O O Hf O O O Hf O O O O O O O O O O O Hf Hf O O O O Hf O Hf Hf Hf Hf Hf O O O O Hf O Hf O Hf Hf O O O O Hf O O Hf O Hf Hf Hf O O Hf Hf O Hf Hf O O O O Hf O O O O O O O O O Ra O O O Ra Ra O O Dy Dy O O O O Ra Ra Ra", "tags": "10000010011110101010001000001111110011000001101000111111111011110110100012221221221222211111122111212121121212221121112221122111221221211122122111111111111111111", "positions_angstrom": [[4.676, 6.575, 11.811], [4.351, 6.326, 8.869], [2.448, 8.462, 8.02], [2.838, 4.144, 6.18], [7.627, 9.33, 5.322], [5.653, 1.527, 7.769], [5.198, 0.725, 9.051], [7.677, 0.293, 6.016], [6.146, 0.677, 6.45], [0.257, 2.827, 12.777], [7.88, 6.502, 10.03], [3.913, 6.4, 10.411], [5.89, 7.688, 11.885], [7.079, 5.138, 6.122], [2.873, 2.686, 12.69], [1.261, 4.443, 6.43], [1.566, 7.149, 14.594], [0.442, 7.311, 6.37], [4.518, 9.512, 10.803], [1.574, 8.473, 6.636], [0.241, 3.421, 5.628], [9.214, 2.897, 5.945], [7.24, 3.942, 10.752], [8.537, 1.519, 5.286], [8.112, 7.9, 5.952], [5.745, 7.101, 8.71], [7.882, 7.853, 7.573], [10.353, 6.924, 7.821], [9.453, 4.624, 9.531], [4.764, 3.126, 10.812], [0.648, 7.932, 10.539], [8.73, 10.145, 10.704], [6.004, 3.674, 11.784], [0.583, 6.365, 10.159], [7.291, 6.694, 8.562], [4.309, 4.074, 6.858], [7.245, 9.49, 10.445], [7.766, 10.106, 13.489], [3.362, 9.729, 8.368], [4.557, 2.524, 7.171], [8.149, 4.062, 5.561], [8.451, 0.153, 7.434], [8.473, 1.536, 8.303], [9.865, 8.961, 10.616], [3.93, 0.006, 9.663], [7.405, 5.312, 7.714], [1.556, 8.573, 9.38], [3.285, 7.091, 7.934], [7.002, 2.208, 8.372], [9.685, 7.836, 5.518], [5.981, 9.267, 11.444], [8.42, 5.068, 10.725], [5.571, 5.29, 12.18], [3.595, 6.925, 12.929], [8.862, 5.475, 12.187], [1.466, 3.667, 12.278], [3.268, 2.611, 11.08], [8.993, 0.934, 9.745], [8.751, 0.172, 12.256], [4.376, 4.826, 8.293], [1.936, 6.788, 13.131], [1.32, 7.891, 12.022], [1.675, 5.207, 12.759], [0.089, 5.557, 8.844], [0.984, 4.418, 8.049], [3.012, 1.108, 10.43], [6.262, 10.08, 12.8], [9.368, 2.627, 7.543], [8.304, 8.614, 13.822], [7.318, 6.586, 5.388], [1.026, 5.926, 5.792], [5.529, 4.662, 5.933], [1.13, 9.605, 20.771], [3.691, 6.177, 23.001], [6.178, 0.931, 24.76], [3.691, 9.677, 23.002], [6.368, 2.731, 20.674], [6.22, 6.178, 22.803], [0.973, 6.173, 22.824], [2.596, 2.755, 19.044], [6.177, 4.428, 24.757], [3.378, 0.923, 24.821], [4.993, 0.998, 21.153], [8.618, 7.925, 24.823], [0.932, 4.424, 24.78], [6.178, 7.934, 24.753], [8.947, 2.67, 23.008], [7.51, 0.981, 21.006], [6.266, 9.823, 20.694], [9.091, 9.706, 16.146], [7.978, 9.448, 19.689], [2.33, 4.455, 20.936], [10.294, 0.884, 21.181], [6.22, 9.684, 22.799], [2.229, 6.174, 24.404], [5.278, 10.078, 19.004], [1.332, 6.102, 20.559], [9.064, 4.255, 19.444], [10.065, 0.922, 23.303], [8.999, 0.823, 19.62], [7.47, 9.675, 24.388], [2.25, 7.992, 20.429], [0.974, 9.675, 22.822], [2.34, 5.852, 18.675], [5.079, 4.376, 21.176], [2.229, 2.673, 24.403], [9.046, 7.965, 17.148], [10.062, 4.422, 23.306], [7.592, 6.76, 19.37], [7.47, 6.175, 24.39], [2.229, 9.674, 24.404], [8.947, 9.673, 23.006], [10.316, 4.36, 21.126], [2.304, 0.757, 20.612], [6.222, 2.673, 22.8], [1.302, 2.761, 20.713], [2.668, 4.058, 16.637], [7.867, 2.529, 19.175], [7.47, 2.671, 24.389], [3.378, 7.924, 24.82], [4.809, 4.427, 23.284], [3.726, 4.357, 18.344], [6.104, 6.07, 20.648], [0.975, 2.668, 22.821], [3.693, 2.676, 23.004], [9.234, 7.932, 19.26], [3.849, 1.086, 19.308], [3.043, 0.278, 17.71], [4.808, 7.928, 23.282], [4.81, 0.927, 23.283], [8.513, 4.597, 17.468], [0.934, 7.926, 24.78], [8.616, 4.421, 24.821], [10.202, 7.944, 21.126], [10.063, 7.925, 23.306], [5.11, 5.967, 18.887], [5.387, 7.96, 21.087], [0.252, 10.176, 15.374], [0.934, 0.926, 24.78], [8.62, 0.921, 24.822], [7.526, 4.493, 20.686], [8.948, 6.174, 23.011], [3.376, 4.426, 24.818], [0.024, 9.671, 19.092], [3.624, 8.194, 18.168], [7.814, 0.361, 14.884], [5.343, 4.397, 16.941], [6.137, 2.962, 13.157], [0.998, 0.27, 13.089], [1.158, 1.76, 16.99], [6.573, 6.265, 15.153], [8.915, 0.592, 17.466], [6.844, 5.936, 17.325], [7.493, 6.663, 13.399], [10.384, 2.63, 19.19], [5.153, 2.653, 18.99], [10.252, 6.081, 19.173], [2.011, 3.582, 10.678], [0.524, 5.74, 16.627], [6.849, 2.239, 16.791], [4.296, 4.485, 14.696]]}, "notes_on_the_results": {"known_limit": "Where our DFT code holds a lanthanide's 4f shell in the core, it uses pslibrary's PAW files with an added f projector. That projector was set by agreement with VASP, so a repeat in VASP isn't wholly independent. "}, "run_times": ["melt and quench of 2 cells with the learned potential PET-MAD, 64 runs (161 atoms): 2,037 to 5,938 s each on 4 vCPUs (AMD EPYC, Intel Xeon).", "r²SCAN relaxation in our DFT code, 127 runs (161 atoms): 320 to 2,757 s each on 16 vCPUs (AMD EPYC, Intel Xeon).", "HSE06 single point in our DFT code, 4 runs (161 atoms): 553 to 1,303 s each on 16 vCPUs (AMD EPYC, Intel Xeon)."]}